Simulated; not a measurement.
{"material": "Pm-3m SrHg(110) on R-3c InF₃(01-12)", "family": "metals on semiconductors and insulators", "design": {"substrate": "InF3", "film": "SrHg", "fit": 1}, "method": "One abrupt interface between two stoichiometric slabs in vacuum, at 0 K, with the film strained to the substrate. Indices are on the axes of each space group's standard setting. Each crystal was relaxed beforehand in r²SCAN+rVV10 in VASP. The learned potential PET-MAD ranked its faces and endings, and with D3 chose the arrangement, and but for magnetic metals and some other magnets set the film's thinning and inner displacements and each slab's far face, which DFT holds as they are. r²SCAN+rVV10 in our DFT code (PAW, 480 eV, dipole correction) relaxed up to 6 Å on each side of the interface, and the same atoms of each slab alone, for up to three pairs of endings. The values are those of the pair with the highest work of separation less the cost of its two cuts, which is the potential's less what the bare slabs gain in DFT. Band edges are those of the unstrained bulk crystals in HSE06, plus any spin–orbit shift from r²SCAN in VASP, lined up by the atoms' potentials in each slab's middle, and followed to the interface along any field there.", "check_against_measurements": {"summary": "The barriers were compared with published measurements on 249 pairs, whatever face was measured and with a pair's two barriers related by its measured gap, and were 0.45 eV off for electrons and 0.53 for holes (root mean square), with the largest misses on wide gaps. Their differences between two substrates under one metal beat predicting none, though for electrons only narrowly without the gaps of over 5 eV, but those between two metals on one substrate didn't: they were 0.44 eV off against 0.38, though 70% of those measured at 0.2 eV or more had the right sign. The works were compared with those of 62 pairs, mostly from liquid drops on ceramics or glass and then raised by 28% (the median by which the solid metals' calculated surface energies exceed their liquids' measured surface tensions), and were 0.76 J/m² too high on average, most of all on nitrides, SiC and diamond, and their differences were worse than predicting none (1.04 against 0.54 J/m²). The dipole is unchecked. Where two metals' barriers were calculated to differ by 0.65 eV or more, the measured difference was typically a third of that, so a ranking of metals is the calculation's, and may not hold in real contacts. The 25 electron barriers that were calculated at 0.6 eV or less, with 1.5 eV or more for holes, were 0.5 eV too low on average. About a fifth of the library was added after this comparison: most of its magnets, ordered alloys and semimetals, every crystal of over 24 atoms, and those with Pr, Nd or a noble gas. Eleven electron barriers with those metals, seven of them Cr's, were then 0.77 eV off, or 0.43 without Cr on BN, which was 2.2 eV too low. Three more were stopped unfinished.", "properties": {"electron barrier": {"bar": "missed, with an error in a change of substrate of 0.63 eV, against a bar of 0.40 and 1.31 for predicting no change", "least_change_taken_as_resolved": "0.65 eV"}, "hole barrier": {"bar": "missed, with an error in a change of substrate of 0.80 eV, against a bar of 0.40 and 1.71 for predicting no change", "least_change_taken_as_resolved": "0.8 eV"}}, "failed": {"a barrier's change between two metals on one substrate": "an error of 0.44 eV, against a bar of 0.40 and 0.38 for predicting no change", "work of separation": "an error in a change of 1.04 J/m², against a bar of 0.45 and 0.54 for predicting no change"}}, "known_limit": "Against measurements of liquid metals on crystals with a gap, this method's works of separation did worse than predicting no change. They are those of ideal, clean faces, and can be many times the measured ones, above all on diamond, SiC and nitrides. Our DFT code often warns that a k-mesh, which is shifted off Γ, lacks the crystal's symmetry. For 107 bulk crystals with that warning, the HSE06 gaps were within 0.1 eV of VASP's. Its effect on the slabs is untested.", "warnings": ["Nothing tests how far the two crystals would react in time, or whether this interface could be grown. Other faces, endings or oxygen contents can give very different values."], "caution": "Some of these results are doubtful; see the notes after them.", "substrate": {"formula": "InF3", "space_group": "R-3c", "lattice_lengths_A": [5.083, 5.083, 14.821], "face": "(01-12)", "cells_in_the_ending": 1, "outer_planes_before_relaxing": "F, F₂ at 1.3 Å, In₂ at 1.9 Å, F₂ at 2.5 Å (the cut goes through a plane of F₂, and leaves it partly filled, with F)", "on_the_relaxed_bare_face": "each element's outermost atom lies at a depth of 0.0 Å for F and 1.3 Å for In", "hse06_gap_eV": 6.44, "r2scan_rvv10_gap_without_spin_orbit_coupling_eV": 5.04, "spin_orbit_coupling_included": true, "bare_ionisation_energy_eV": 10.74, "bare_electron_affinity_eV": 4.31}, "film": {"formula": "SrHg", "space_group": "Pm-3m", "lattice_lengths_A": [3.949, 3.949, 3.949], "face": "(110)", "cells_in_the_ending": 1, "outer_planes_before_relaxing": "SrHg, SrHg at 2.8 Å", "on_the_relaxed_bare_face": "each element's outermost atom lies at a depth of 0.0 Å for Sr and 0.1 Å for Hg", "note": "The lattice lengths are the unstrained crystal's, and the bare levels the strained film's.", "bare_work_function_eV": 2.96}, "fit": "4 cells of SrHg(110) on 3 of InF₃(01-12), with [1-10] along [01-1-1], in 87.6 Å² and 160 atoms; the film is strained by +2.9% and −3.5% in the plane and +0.9% along its normal", "values": {"electron_barrier_eV": 0.05, "hole_barrier_eV": 6.39, "work_of_separation_J_per_m2": 2.27, "shortest_distance_across_A": 2.31, "interface_dipole_eV": -1.4}, "standard_errors": {"electron_barrier_eV": 0.2, "hole_barrier_eV": 0.2, "interface_dipole_eV": 0.2}, "definitions": {"electron_barrier_eV": "The substrate's conduction edge less the Fermi level.", "hole_barrier_eV": "The Fermi level less the substrate's valence edge.", "work_of_separation_J_per_m2": "The energy to part the interface into two relaxed slabs, with the film still strained.", "shortest_distance_across_A": "The shortest distance between an atom of the substrate and one of the film.", "interface_dipole_eV": "How far joining raises the film's levels against the substrate's, from where a common vacuum level puts them.", "standard_errors": "Rough allowances for tied endings, a field in a slab, charge in r²SCAN's bands or a semimetal's gap on the k-mesh. They aren't statistical, and leave out the method's own error."}, "search": ["the learned potential PET-MAD, with D3's dispersion, relaxed 32 placings, and has a work of separation of 2.32 J/m² for this one", "InF₃ ends, before relaxing and in one cell of its face, in F, F₂ at 1.3 Å, In₂ at 1.9 Å, F₂ at 2.5 Å (the cut goes through a plane of F₂, and leaves it partly filled, with F)", "SrHg ends, before relaxing and in one cell of its face, in SrHg, SrHg at 2.8 Å"], "other_endings": [], "bonding": "shortest distance across 2.31 Å (Sr–F, the film's atom first); contacts within 1.17 times their covalent radii and 0.7 Å of both atoms' shortest: Sr–F 20.5 per nm² at 2.31–2.59 Å, Hg–In 2.3 per nm² at 3.00–3.14 Å", "structure": {"cell_A": [[0.0, 5.746, 0.0], [-15.248, 0.0, 0.0], [0.0, 0.0, 44.8]], "symbols": "F F F In In F F F F F F In In F F F F F F In In F F F F F F In In F F F F F F In In F F F F F F In In F F F F F F In In F F F F F F In In F F F F F F In In F F F F F F In In F F F F F F In In F F F F F F In In F F F F F F In In F F F F F F In In F F F F F F In In F F F Sr Hg Sr Hg Sr Hg Sr Hg Sr Hg Sr Hg Sr Hg Sr Hg Sr Hg Sr Hg Sr Hg Sr Hg Sr Hg Sr Hg Sr Hg Sr Hg Sr Hg Sr Hg Sr Hg Sr Hg", "substrate_atoms": 120, "positions_from_the_learned_potential_A": [[-8.52, 5.46, 6.72], [-5.9, 0.68, 7.98], [-6.62, 3.51, 7.89], [-7.62, 5.3, 8.44], [-10.2, 2.41, 8.69], [-9.24, 4.13, 9.17], [-8.46, 1.41, 9.1], [-5.97, 2.15, 10.53], [-6.92, 5.04, 10.41], [-8.51, 2.97, 11.77], [-9.29, 0.09, 11.77], [-10.17, 1.88, 12.37], [-7.62, 4.75, 12.37], [-6.76, 0.8, 12.97], [-5.95, 3.67, 12.97], [-8.43, 4.44, 14.27], [-9.36, 1.56, 14.27], [-5.95, 5.2, 15.56], [-6.76, 2.33, 15.56], [-7.62, 4.12, 16.16], [-10.17, 1.25, 16.16], [-9.3, 3.04, 16.76], [-8.49, 0.17, 16.76], [-5.89, 0.94, 18.05], [-6.82, 3.81, 18.05], [-8.49, 1.71, 19.34], [-9.3, 4.58, 19.34], [-10.18, 0.63, 19.91], [-7.63, 3.5, 19.86], [-6.63, 5.15, 20.67], [-6.24, 2.12, 20.75], [-8.34, 3.39, 21.78], [-9.1, 0.56, 21.69], [-5.76, 1.87, 23.36], [-7.6, 0.01, 24.0], [-7.79, 1.76, 22.81], [-10.13, 5.32, 24.38], [-9.59, 1.7, 24.02], [-7.72, 3.14, 24.52], [-7.31, 1.88, 27.03], [-3.43, 5.46, 6.72], [-0.82, 0.68, 7.98], [-1.53, 3.51, 7.89], [-2.54, 5.3, 8.44], [-5.11, 2.41, 8.69], [-4.16, 4.13, 9.17], [-3.38, 1.41, 9.1], [-0.89, 2.15, 10.53], [-1.83, 5.04, 10.41], [-3.43, 2.97, 11.77], [-4.21, 0.09, 11.77], [-5.08, 1.88, 12.37], [-2.54, 4.75, 12.37], [-1.67, 0.8, 12.97], [-0.87, 3.67, 12.97], [-3.35, 4.44, 14.27], [-4.28, 1.56, 14.27], [-0.87, 5.2, 15.56], [-1.67, 2.33, 15.56], [-2.54, 4.12, 16.16], [-5.08, 1.25, 16.16], [-4.21, 3.04, 16.76], [-3.41, 0.17, 16.76], [-0.81, 0.94, 18.05], [-1.74, 3.81, 18.05], [-3.41, 1.71, 19.34], [-4.21, 4.58, 19.34], [-5.04, 0.61, 19.85], [-2.51, 3.5, 19.92], [-1.65, 5.25, 20.57], [-0.94, 2.34, 20.68], [-3.26, 3.22, 21.95], [-4.15, 0.42, 21.71], [-0.55, 3.75, 22.98], [-1.62, 0.68, 23.21], [-2.09, 2.59, 23.52], [-4.84, 5.41, 23.58], [-3.53, 1.74, 24.99], [-2.73, 4.09, 24.88], [-0.8, 2.29, 25.31], [-13.6, 5.46, 6.72], [-10.98, 0.68, 7.98], [-11.7, 3.51, 7.89], [-12.71, 5.3, 8.44], [-0.03, 2.41, 8.69], [-14.32, 4.13, 9.17], [-13.54, 1.41, 9.1], [-11.05, 2.15, 10.53], [-12.0, 5.04, 10.41], [-13.6, 2.97, 11.77], [-14.38, 0.09, 11.77], [-15.25, 1.88, 12.37], [-12.71, 4.75, 12.37], [-11.84, 0.8, 12.97], [-11.03, 3.67, 12.97], [-13.51, 4.44, 14.27], [-14.44, 1.56, 14.27], [-11.03, 5.2, 15.56], [-11.84, 2.33, 15.56], [-12.71, 4.12, 16.16], [-15.25, 1.25, 16.16], [-14.38, 3.04, 16.76], [-13.57, 0.17, 16.76], [-10.97, 0.94, 18.05], [-11.9, 3.81, 18.05], [-13.57, 1.71, 19.34], [-14.38, 4.58, 19.34], [-15.25, 0.62, 19.95], [-12.72, 3.5, 19.85], [-11.76, 5.2, 20.54], [-11.16, 2.3, 20.76], [-13.46, 3.16, 21.75], [-14.47, 0.24, 21.89], [-10.62, 3.8, 22.89], [-11.57, 0.51, 23.05], [-12.13, 2.46, 23.16], [-14.97, 5.47, 23.91], [-13.82, 1.57, 24.08], [-13.08, 4.13, 24.24], [-11.64, 2.26, 25.37], [-6.04, 2.48, 38.08], [-7.96, 5.35, 37.99], [-6.04, 5.35, 35.25], [-7.95, 2.48, 35.31], [-6.04, 2.48, 32.47], [-7.95, 5.35, 32.47], [-6.06, 5.32, 29.75], [-7.96, 2.47, 29.79], [-5.68, 2.84, 25.55], [-7.84, 5.17, 27.04], [-9.86, 2.48, 38.08], [-11.77, 5.35, 37.99], [-9.85, 5.35, 35.25], [-11.76, 2.48, 35.31], [-9.85, 2.48, 32.47], [-11.76, 5.35, 32.47], [-9.88, 5.32, 29.74], [-11.73, 2.47, 29.48], [-9.49, 2.52, 26.29], [-11.6, 5.39, 27.04], [-13.67, 2.48, 38.08], [-0.33, 5.35, 37.99], [-13.67, 5.35, 35.25], [-0.33, 2.48, 35.31], [-13.67, 2.48, 32.47], [-0.32, 5.35, 32.47], [-13.67, 5.36, 29.57], [-0.2, 2.49, 29.52], [-13.81, 2.75, 26.13], [-0.31, 5.52, 26.86], [-2.23, 2.48, 38.08], [-4.14, 5.35, 37.99], [-2.23, 5.35, 35.25], [-4.14, 2.48, 35.31], [-2.23, 2.48, 32.47], [-4.14, 5.35, 32.47], [-2.19, 5.43, 29.73], [-4.26, 2.46, 29.64], [-2.34, 2.81, 26.92], [-4.32, 5.6, 27.19]], "relaxed_positions_A": [[-8.52, 5.46, 6.72], [-5.9, 0.68, 7.98], [-6.62, 3.51, 7.89], [-7.62, 5.3, 8.44], [-10.2, 2.41, 8.69], [-9.24, 4.13, 9.17], [-8.46, 1.41, 9.1], [-5.97, 2.15, 10.53], [-6.92, 5.04, 10.41], [-8.51, 2.97, 11.77], [-9.29, 0.09, 11.77], [-10.17, 1.88, 12.37], [-7.62, 4.75, 12.37], [-6.76, 0.8, 12.97], [-5.95, 3.67, 12.97], [-8.43, 4.44, 14.27], [-9.36, 1.56, 14.27], [-5.95, 5.2, 15.56], [-6.76, 2.33, 15.56], [-7.62, 4.12, 16.16], [-10.17, 1.25, 16.16], [-9.3, 3.04, 16.76], [-8.49, 0.17, 16.76], [-5.89, 0.94, 18.05], [-6.82, 3.81, 18.05], [-8.49, 1.71, 19.34], [-9.3, 4.58, 19.34], [-10.16, 0.61, 19.94], [-7.61, 3.51, 19.9], [-6.68, 5.25, 20.61], [-5.99, 2.39, 20.54], [-8.31, 3.27, 21.84], [-9.08, 0.44, 21.75], [-6.2, 1.54, 23.24], [-7.99, 0.59, 24.97], [-8.23, 1.7, 23.15], [-11.11, 5.17, 24.59], [-10.11, 1.66, 23.97], [-8.01, 3.14, 24.76], [-7.5, 1.63, 27.59], [-3.43, 5.46, 6.72], [-0.82, 0.68, 7.98], [-1.53, 3.51, 7.89], [-2.54, 5.3, 8.44], [-5.11, 2.41, 8.69], [-4.16, 4.13, 9.17], [-3.38, 1.41, 9.1], [-0.89, 2.15, 10.53], [-1.83, 5.04, 10.41], [-3.43, 2.97, 11.77], [-4.21, 0.09, 11.77], [-5.08, 1.88, 12.37], [-2.54, 4.75, 12.37], [-1.67, 0.8, 12.97], [-0.87, 3.67, 12.97], [-3.35, 4.44, 14.27], [-4.28, 1.56, 14.27], [-0.87, 5.2, 15.56], [-1.67, 2.33, 15.56], [-2.54, 4.12, 16.16], [-5.08, 1.25, 16.16], [-4.21, 3.04, 16.76], [-3.41, 0.17, 16.76], [-0.81, 0.94, 18.05], [-1.74, 3.81, 18.05], [-3.41, 1.71, 19.34], [-4.21, 4.58, 19.34], [-5.05, 0.63, 19.93], [-2.55, 3.5, 19.93], [-1.72, 5.29, 20.45], [-0.96, 2.35, 20.57], [-3.4, 3.24, 21.89], [-4.2, 0.35, 21.78], [-0.74, 3.71, 22.84], [-1.79, 0.66, 23.08], [-2.26, 2.56, 23.51], [-4.99, 4.92, 23.43], [-3.75, 1.69, 24.86], [-2.95, 4.13, 24.73], [-0.98, 2.35, 25.27], [-13.6, 5.46, 6.72], [-10.98, 0.68, 7.98], [-11.7, 3.51, 7.89], [-12.71, 5.3, 8.44], [-0.03, 2.41, 8.69], [-14.32, 4.13, 9.17], [-13.54, 1.41, 9.1], [-11.05, 2.15, 10.53], [-12.0, 5.04, 10.41], [-13.6, 2.97, 11.77], [-14.38, 0.09, 11.77], [-15.25, 1.88, 12.37], [-12.71, 4.75, 12.37], [-11.84, 0.8, 12.97], [-11.03, 3.67, 12.97], [-13.51, 4.44, 14.27], [-14.44, 1.56, 14.27], [-11.03, 5.2, 15.56], [-11.84, 2.33, 15.56], [-12.71, 4.12, 16.16], [-15.25, 1.25, 16.16], [-14.38, 3.04, 16.76], [-13.57, 0.17, 16.76], [-10.97, 0.94, 18.05], [-11.9, 3.81, 18.05], [-13.57, 1.71, 19.34], [-14.38, 4.58, 19.34], [-15.24, 0.6, 20.01], [-12.72, 3.49, 19.9], [-11.81, 5.25, 20.44], [-11.08, 2.34, 20.64], [-13.47, 3.05, 21.76], [-14.61, 0.24, 21.94], [-10.84, 3.82, 22.93], [-11.96, 0.45, 22.87], [-12.27, 2.39, 23.3], [-15.29, 5.42, 24.04], [-13.92, 1.54, 24.26], [-13.19, 4.13, 24.28], [-11.81, 2.44, 25.55], [-6.4, 3.3, 38.17], [-8.31, 6.18, 38.08], [-6.39, 6.18, 35.33], [-8.3, 3.31, 35.4], [-6.39, 3.31, 32.56], [-8.3, 6.18, 32.56], [-6.46, 6.49, 29.63], [-8.48, 3.45, 29.93], [-6.04, 1.98, 25.64], [-7.56, 4.58, 27.33], [-10.21, 3.3, 38.17], [-12.12, 6.18, 38.08], [-10.2, 6.18, 35.33], [-12.11, 3.31, 35.4], [-10.2, 3.31, 32.56], [-12.11, 6.18, 32.56], [-10.23, 6.16, 29.92], [-12.07, 3.19, 29.54], [-9.6, 2.08, 26.35], [-12.09, 5.46, 27.41], [-14.02, 3.3, 38.17], [-0.68, 6.18, 38.08], [-14.02, 6.18, 35.33], [-0.68, 3.31, 35.4], [-14.02, 3.31, 32.56], [-0.67, 6.18, 32.56], [-14.02, 6.12, 29.82], [-0.61, 3.21, 29.57], [-14.04, 2.79, 26.28], [-0.57, 5.54, 27.13], [-2.58, 3.3, 38.17], [-4.49, 6.18, 38.08], [-2.58, 6.18, 35.33], [-4.49, 3.31, 35.4], [-2.58, 3.31, 32.56], [-4.49, 6.18, 32.56], [-2.51, 6.08, 29.83], [-4.37, 3.28, 29.75], [-2.64, 2.74, 26.83], [-4.58, 5.25, 27.4]], "largest_force_eV_per_A": 0.033}, "notes_on_the_results": {"warnings": ["InF₃'s bare levels, and so the dipole, are those of its partly filled plane, and may be far from a real surface's. So may the line-up, where the crystals hardly bond.", "The Fermi level has reached r²SCAN's own conduction band, whose carriers hold it back, so the barriers are less sure. The edges are read just behind the relaxed atoms.", "The joined cell has rearranged, moving an atom of F in InF₃ by 2.4 Å and an atom of Sr in SrHg by 1.9 Å, and another search could end elsewhere.", "The crystals have begun to react or mix, and the values include that. These atoms have lost at least half of their shortest bonds to their own crystal, and are bonded to the other: 4 F of InF₃ (from In to Sr).", "Alone, the slab of InF₃ has rearranged, moving an atom of F by 2.1 Å. Its bare levels are that slab's, and the work is measured against it.", "The calculated cell of InF₃ differs in shape from its measured one by over 5%, so the fit and the strains may not be the real crystal's."]}, "run_times": ["structure search with the learned potential PET-MAD and D3 (160 atoms): 511 s on 16 vCPUs (AMD EPYC).", "r²SCAN+rVV10 potentials and edges of a bulk crystal in our DFT code (8 atoms): 10 s on 16 vCPUs (AMD EPYC).", "HSE06 band edges of a bulk crystal in our DFT code (8 atoms): 8 s on 16 vCPUs (Intel Xeon).", "r²SCAN+rVV10 relaxation of a slab in our DFT code, 3 runs (40 to 160 atoms): 44 to 2,537 s each on 16 vCPUs (Intel Xeon).", "r²SCAN+rVV10 single point of a slab in our DFT code, 3 runs (40 to 160 atoms): 30 to 333 s each on 16 vCPUs (Intel Xeon)."]}